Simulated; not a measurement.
{"formula": "Ca4InBi", "space_group": "P4/mmm", "property": "optical response and colour of a metal", "method": {"name": "r²SCAN", "program": "dft", "known_error": "In our tests on 21 metals, its reflectance near 633 nm missed the measured one by 4 percentage points in the median, but by 19 to 28 in copper, TiN and AuAl₂, and in an earlier test by 38 in VN."}, "notes": ["The spectrum is that of independent particles, without local fields or spin–orbit coupling. The free electrons' damping isn't calculated, but taken as 0.1 eV. The transitions between bands are smeared by 0.1 eV, and their lifetimes, which would smooth peaks and dips, are left out.", "A reflectance is a flat surface's at normal incidence, and the colour is that of its mirror reflection in daylight. They and ε are means over polarisations. The film is free-standing and has that mean ε, and the sunlight is AM1.5G. The sphere is far smaller than the wavelength, and a value for a range is a mean over photon energy. The dip is the lowest clear local minimum from 390 to 750 nm, and its place is only rough."], "caution": "Some of these results are doubtful; see the notes after them.", "values": {"unscreened_plasma_energy_of_free_electrons_eV": null, "polarisation_of_plasmon_and_onset": "none, as they are those of the mean ε", "lowest_plasmon_eV": null, "interband_onset_eV": null, "reflectance_percent": {"450 nm": 35, "550 nm": 39, "633 nm": 36, "650 nm": 36}, "permittivity_at_633_nm": {"ε1": 7.3, "ε2": 9.0}, "dip_in_reflectance": {"wavelength_nm": 460, "reflectance_percent": 35}, "interband_ε2": {"0.5 eV": 5.7, "0.75 eV": 5.6, "1 eV": 7.1, "1.25 eV": 9.2, "1.5 eV": 10, "2 eV": 9.0, "3 eV": 9.9, "5 eV": 4.6}, "colour_CIELAB": {"L*": 68, "a*": -3, "b*": 2, "C*": 4}, "sunlight_absorbed_by_an_opaque_piece_percent": 63, "daylight_through_a_10_nm_film_percent": 38, "width_of_hyperbolic_range_eV": 0.0, "absorption_of_a_small_sphere_in_water_um2_per_um3": {"400 to 700 nm": 15, "700 to 1350 nm": 4.3}, "mean_interband_ε2_from_800_to_2500_nm": 7.6}, "structure": {"cell": {"a": 5.384, "c": 7.611}, "sites": [["Ca", "4i", 0, 0.5, 0.2372], ["In", "1a", 0, 0, 0], ["Bi", "1d", 0.5, 0.5, 0.5]], "relaxed_in": "r²SCAN", "starting_structure": "a calculated one from the Alexandria database"}, "ground_state": {"method": "r²SCAN", "program": "dft", "energy_above_hull_meV_per_atom": 32, "magnetic_order": "none"}, "notes_on_the_results": {"notes": ["In this method it is a semimetal, whose few free carriers depend on how the Fermi level is smeared. Their plasma energy comes out about 0.5 eV (0.4 across c and 0.5 along c), which is too rough to count as a value, and the plasmon gets none either.", "Up to 8 eV, the mean ε₂ of the transitions between bands has local peaks of 12 at 1.7 eV, 12 at 2.3 eV and 11 at 3.4 eV. It is already over 1 at 0.3 eV, the lowest energy that is looked at, so no onset is given.", "The absorption of a small sphere of it in water has no strong, clear peak between 0.5 and 5 eV, but rises to 79 μm² per μm³ by 5 eV. The sphere's plasmon needs ε₁ near −3.5 and a small ε₂.", "From 2.95 eV to 3.82 eV, ε₁ is negative for one polarisation and positive for another, and that is the widest of several such stretches. But to count as hyperbolic it has to be larger in size than ε₂ in both, and no such range is 0.05 eV wide. Within that stretch it comes nearest at 3.48 eV, where ε is 1.8 + 11i across c and −1.4 + 8.8i along c.", "The remaining notes are on the crystal's structure and ground state.", "The ground state's bands, in r²SCAN, touch or overlap only slightly, and that functional can close a real gap."]}, "run_times": {"this_property": ["r²SCAN single point with independent-particle optics (6 atoms, 256 k-points, 115 bands, k·p interpolation between the k-points): 1.8 min on 4 vCPUs (Intel Xeon)."]}}